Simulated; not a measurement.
{"formula": "CaLa5S6", "space_group": "C2/m", "property": "electric field gradients and quadrupole couplings", "method": {"name": "r²SCAN+rVV10", "program": "dft", "known_error": "In our tests on 74 crystals, 83 quadrupole couplings of various elements lay typically 10% from the measured ones, and within 25% four times in five, though small ones can be far off."}, "notes": ["The gradients are for atoms at rest. Vzz is the tensor's principal value of largest size. A coupling is the size of eQVzz/h, for the isotope's tabulated quadrupole moment Q (Stone, IAEA, INDC(NDS)-0833, 2021). A site's number counts its element's sites in the structure's order."], "caution": "Some of these results are doubtful; see the notes after them.", "values": {"sites": {"Ca": {"Vzz_1e21_V_per_m2": -0.03}, "La1": {"Vzz_1e21_V_per_m2": 2.73, "asymmetry": 0.59, "Vzz_axis": "towards a neighbouring S", "isotope": "139La", "quadrupole_coupling_size_MHz": 13.6, "highest_NQR_line_MHz": 2.81}, "La2": {"Vzz_1e21_V_per_m2": 0.85, "asymmetry": 0.0, "Vzz_axis": "at 52° to its shortest bond (to S)", "isotope": "139La", "quadrupole_coupling_size_MHz": 4.26, "highest_NQR_line_MHz": 0.912}, "La3": {"Vzz_1e21_V_per_m2": -1.68, "asymmetry": 0.25, "Vzz_axis": "at 15° to its shortest bond (to S)", "isotope": "139La", "quadrupole_coupling_size_MHz": 8.38, "highest_NQR_line_MHz": 1.78}, "S1": {"Vzz_1e21_V_per_m2": 0.65, "asymmetry": 0.49, "isotope": "33S", "quadrupole_coupling_size_MHz": 1.08, "highest_NQR_line_MHz": 0.563}, "S2": {"Vzz_1e21_V_per_m2": 0.71, "asymmetry": 0.19, "isotope": "33S", "quadrupole_coupling_size_MHz": 1.2, "highest_NQR_line_MHz": 0.602}}}, "structure": {"cell": {"a": 7.136, "b": 12.398, "c": 7.151, "beta": 109.54}, "sites": [["Ca", "2a", 0, 0, 0], ["La", "2d", 0, 0.5, 0.5], ["La", "4g", 0, 0.3333, 0], ["La", "4h", 0, 0.1684, 0.5], ["S", "4i", 0.243, 0, 0.7549], ["S", "8j", 0.2438, 0.1624, 0.2443]], "relaxed_in": "r²SCAN+rVV10", "starting_structure": "a calculated one from the Alexandria database"}, "ground_state": {"method": "r²SCAN+rVV10", "program": "dft", "energy_above_hull_meV_per_atom": 26, "magnetic_order": "none"}, "notes_on_the_results": {"notes": ["At La2, a coarser mesh of k-points changes the gradient by 8%.", "At Ca, S1 and S2, a coarser mesh of k-points may change the gradient by up to a quarter, or by 0.04 × 10²¹ V/m² where it is small.", "At Ca the asymmetry comes out as 0.48, and 43Ca's coupling and highest NQR line as 0.03 and 0.006 MHz. Only Vzz is given as a value, and it shows only that the gradient is near zero, since in a metal so small a one may be mostly the k-mesh's noise."]}, "run_times": {"this_property": ["r²SCAN+rVV10 single point with electric field gradients, 2 runs (12 atoms): 17 s (288 k-points) and 23 s (9×9×9 k-mesh) on 16 vCPUs (AMD EPYC)."]}}